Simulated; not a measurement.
{"formula": "SrCa2Sn4", "space_group": "C2/c", "property": "Mössbauer parameters", "of": {"nucleus": "119Sn"}, "method": {"name": "r²SCAN", "program": "dft", "known_error": "In our tests its isomer shifts missed 27 measured ones by 0.12 mm/s on average, and its splittings were typically a quarter off, and too large for tin(II)."}, "notes": ["The parameters are for atoms at rest. Velocities are for the γ ray of 23.87 keV. The splitting has the sign of eQVzz, for the excited level's tabulated quadrupole moment Q of −132 mb (Stone, IAEA, INDC(NDS)-0833, 2021). A site's number counts its element's sites in the structure's order.", "The isomer shift is against CaSnO₃ or SnO₂, from the density at the nucleus by a straight line that is fitted to the measured shifts of 27 sites. How well it ranks similar crystals hasn't been tested.", "Spin–orbit coupling is left out, which can move the gradients at and beside Sn. In our tests it moved some heavy elements' by next to nothing, and Bi's in Bi₂Se₃ by over half.", "Where the asymmetry is near 1, the signs and Vzz's axis say little."], "structure": {"cell": {"a": 18.434, "b": 6.472, "c": 7.253, "beta": 98.45}, "sites": [["Sr", "4e", 0, 0.2462, 0.25], ["Ca", "8f", 0.1944, 0.4248, 0.1546], ["Sn", "8f", 0.0791, 0.2566, 0.8131], ["Sn", "8f", 0.159, 0.0867, 0.5116]], "relaxed_in": "r²SCAN", "starting_structure": "a calculated one from the Alexandria database"}, "values": {"sites": {"Sn1": {"isomer_shift_mm_per_s": 2.08, "quadrupole_splitting_mm_per_s": 0.99, "Vzz_1e21_V_per_m2": -10.6, "asymmetry": 0.9, "Vzz_axis": "at 64° to its shortest bond (to Sn)"}, "Sn2": {"isomer_shift_mm_per_s": 2.2, "quadrupole_splitting_mm_per_s": 1.85, "Vzz_1e21_V_per_m2": -21.6, "asymmetry": 0.44, "Vzz_axis": "at 89° to its shortest bond (to Sn)"}}, "mean_isomer_shift_mm_per_s": 2.14}, "ground_state": {"method": "r²SCAN", "program": "dft", "energy_above_hull_meV_per_atom": 73, "magnetic_order": "none"}, "notes_on_the_results": {"notes": ["By Löwdin's projections, Sn1's valence shell holds 1.39 s and 2.90 p electrons, of which the p orbital along the axis of Vzz holds 1.09 electrons, and the two across it 0.90 each on average; Sn2's valence shell holds 1.47 s and 2.95 p electrons, of which the p orbital along the axis of Vzz holds 1.23 electrons, and the two across it 0.86 each on average. These counts move charge from anions to cations, so they compare only between sites with like neighbours, and to about 0.03 electron. In our tests such counts followed large changes of a gradient, but not always those of about 10%. In a few test crystals an s electron was worth about +3.6 mm/s of shift, and a p electron −0.4."]}, "run_times": {"this_property": ["r²SCAN single point with electric field gradients, 2 runs (14 atoms): 12 s (240 k-points) and 36 s (480 k-points) on 16 vCPUs (Intel Xeon).", "r²SCAN single point (14 atoms, 240 k-points): 23 s on 16 vCPUs (Intel Xeon).", "Together these used 19 vCPU-minutes."]}}